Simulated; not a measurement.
{"formula": "PbSO4", "space_group": "Pnma", "property": "the electronic and static permittivities, Born charges and optical vibrations at Γ", "method": {"name": "the dielectric response, starting from the crystal as relaxed in revPBE", "program": "our DFT code", "run_in": "revPBE", "as_run": ["Our DFT code calculated the response to a field and the vibrations at Γ by perturbation theory in revPBE, for the relaxed crystal."], "by_quantity": ["birefringence: revPBE, of the electrons alone, at long wavelengths; in size", "refractive index: revPBE, of the electrons alone, at long wavelengths"], "in_general": "Perturbation theory gives the electronic permittivity and, except in most magnets, the Born charges. Where it can't take the ground state's functional, another stands in. Harmonic vibrations give the ions' part. Against measurements, r²SCAN's electronic permittivity was typically 5% off (HSE06's 2%), at worst 31% high or 66% low, and the top frequency 3%. Across 120 crystals, r²SCAN's static permittivity was typically 4% off below 20, and 21% above. Our DFT code gives the electrons' response and force constants. A repeat uses VASP. Our own scripts take slopes where runs give only forces or Berry phases, impose symmetry and sum rules, find the modes, and apply Gonze and Lee's formulas."}, "notes": ["Our DFT code calculated the response to a field and the vibrations at Γ by perturbation theory in revPBE, for the relaxed crystal."], "caution": "Some of these results are doubtful; see the notes after them.", "values": {"electronic_permittivity": 3.35, "static_permittivity": null, "refractive_index": 1.83, "birefringence": 0.057, "lowest_optical_vibration_at_Γ_in_cm⁻¹": -22, "highest_vibration_at_Γ_without_the_longitudinal_shift_in_cm⁻¹": 1157, "highest_vibration_at_Γ_with_the_longitudinal_shift_in_cm⁻¹": 1162}, "structure": {"cell": {"a": 8.864, "b": 5.69, "c": 7.338}, "sites": [["Pb", "4c", 0.2201, 0.25, 0.1857], ["S", "4c", 0.0679, 0.25, 0.6732], ["O", "4c", 0.1927, 0.25, 0.5341], ["O", "4c", 0.4152, 0.25, 0.9088], ["O", "8d", 0.0858, 0.0339, 0.7926]], "relaxed_in": "revPBE", "starting_structure": "a measured one from the Crystallography Open Database"}, "notes_on_the_results": {"notes": ["Electronic permittivity ε∞, with the ions held: 3.33 along a, 3.46 along b and 3.25 along c, with a mean of 3.35. Well below the gap and above the vibrations, the mean gives a refractive index of 1.830, and the birefringence is 0.057.", "Born charges in e, as means over directions: Pb +3.21 (principal values +2.66, +3.21 and +3.77), S +3.79 (principal values +3.23, +3.68 and +4.46), O1 −1.70 (principal values −2.84, −1.27 and −0.98), O2 −1.62 (principal values −2.85, −1.10 and −0.89), O3 −1.85 (principal values −3.01, −1.38 and −1.15).", "The static permittivity is too unsure to count as a result. A vibration at Γ is imaginary, at 22i cm⁻¹, so in revPBE the crystal would distort, unless zero-point motion or heat holds it. The ions' response holds only at a minimum. Moving the atoms along the vibration at 22i cm⁻¹ would lower the space group to P2_1/c. As calculated, the static permittivity would be 18.7 along a, 92.1 along b and 25.1 along c, with a mean of 45.3.", "Optical vibrations at Γ, without the longitudinal shift, run from 22i to 1157 cm⁻¹, and number 69. The lowest one's kinetic energy is 77% Pb and 23% O, and the highest one's 55% O and 45% S. With the field that a long polar wave brings, the highest frequency in any direction is 1162 cm⁻¹.", "By site, the lowest vibration's kinetic energy is 77% Pb and 10% O2."], "on_the_method": {"caveats": ["The static permittivity is too unsure to count as a result. A vibration at Γ is imaginary, at 22i cm⁻¹, so in revPBE the crystal would distort, unless zero-point motion or heat holds it."]}}, "run_times": {"this_calculation": ["Our DFT code, revPBE DFPT Γ-point phonons, permittivity and Born charges with their ground state (24 atoms, 24 k-points, 96-point k-mesh for the field's response in a reduced basis): 3.6 min on 16 vCPUs (Intel Xeon)."]}}